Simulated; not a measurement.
{"formula": "Tb2Ge2O7", "space_group": "P4_12_12", "property": "orbital make-up of the electronic states", "method": {"name": "r²SCAN, with Löwdin's projections of the states", "program": "our DFT code", "known_error": "In our tests on 61 crystals, our DFT code and VASP agreed within 0.05 eV on a centre and 1 point on a share nine times in ten, but another choice of orbitals often changes a share by 10 to 60% of itself, and typically moves a centre by 0.1 eV, or by 0.3 for an early metal's d and 0.7 for a metal's p."}, "notes": ["Our DFT code projects the states on free atoms' orbitals, made orthogonal by Löwdin's method, and our own script averages over energy, so counts and shares are approximate.", "A shell's centre is the mean energy of the middle 80% of its filled states, over all its element's atoms, and its marks are the means around their 10% and 90% points. Its count includes its share of the bonds, so a formally empty shell has one too.", "What a shell has below the lowest energy that is counted, as in the 2s bands of N, O and F, is left out, so its count can be short.", "Energies are from the valence-band top, and states are counted down to −12 eV, or −17 for Ge 4s. A shell may have gaps between its marks, so its centre is a mean and needn't be a level. Weight in a distant band can pull a mark far out, and the centre too.", "The shares of the highest filled and the lowest empty state are means over any states that are degenerate with them. Those within 0.3 eV can differ, since a flatter band nearby can outweigh that state.", "The d shell of Tb is wide enough to take in part of the neighbours' states, so its weight in the filled states can be too high.", "The remaining notes are on the crystal's structure and ground state.", "Tb is calculated as trivalent, with its 4f electrons held in the core, so their moment and levels are left out. Its PAW file is pslibrary's, regenerated with an added f projector that was set by agreement with VASP.", "Tb's filled 4f level can really lie above the anions' bands, and narrow the gap greatly.", "The gap in r²SCAN is usually too narrow, unless a real 4f level lies inside it."], "caution": "Some of these results are doubtful; see the notes after them.", "structure": {"cell": {"a": 6.834, "c": 12.456}, "sites": [["Tb", "8b", 0.1246, 0.352, 0.1149], ["Ge", "8b", 0.0994, 0.1533, 0.63], ["O", "4a", 0.8038, 0.8038, 0], ["O", "8b", 0.0301, 0.0764, 0.874], ["O", "8b", 0.0626, 0.6621, 0.1783], ["O", "8b", 0.1431, 0.314, 0.2953]], "relaxed_in": "r²SCAN", "starting_structure": "a calculated one from the Materials Project"}, "values": {"filled_shells": {"Tb 5d": {"electrons_per_atom": 1.2, "centre_eV": -2.3, "lower_mark_eV": -4.4, "upper_mark_eV": -0.7}, "Ge 4s": {"electrons_per_atom": 0.5, "centre_eV": -6.53, "lower_mark_eV": -8.6, "upper_mark_eV": -4.9}, "Ge 4p": {"electrons_per_atom": 1.0, "centre_eV": -3.45, "lower_mark_eV": -4.6, "upper_mark_eV": -1.9}, "O 2p": {"electrons_per_atom": 5.0, "centre_eV": -1.74, "lower_mark_eV": -4.5, "upper_mark_eV": -0.3}}, "shares_within_0.3_eV_of_the_valence_band_top_percent": {"O 2p": 96, "Tb 5d": 2, "the rest": 2}, "shares_within_0.3_eV_of_the_conduction_band_bottom_percent": {"Ge 4s": 28, "O 2p": 13, "Tb 5d": 4, "Ge 4p": 2, "the rest": 53}, "shares_of_the_highest_filled_state_percent": {"O 2p": 96, "Tb 5d": 1, "the rest": 3}, "shares_of_the_lowest_empty_state_percent": {"Ge 4s": 27, "O 2p": 11, "Tb 5d": 3, "Ge 4p": 1, "the rest": 57}}, "ground_state": {"method": "r²SCAN", "program": "our DFT code", "energy_above_hull_meV_per_atom": 0, "magnetic_order_without_4f_moments": "none"}, "notes_on_the_results": {"notes": ["The rest of the states lies in shells that aren't named, such as most elements' outer s, or in no orbital, as between the atoms. At the conduction-band bottom it is so large that the named shells are a poor description. Most metals' empty p shells aren't projected on, so their neighbours' counts and shares take in part of that weight."]}, "run_times": {"this_property": ["Our DFT code, r²SCAN single point with density of states (44 atoms, 48 k-points, 320-point k-mesh for the density of states): 2.2 min on 16 vCPUs (AMD EPYC)."]}}